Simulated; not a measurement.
{"formula": "Cs3CuCd2Br9", "space_group": "P-3m1", "property": "band gap", "method": {"name": "HSE06, without phonons or spin–orbit coupling", "program": "The DFT code, with its own PAW data", "known_error": "In our tests on 44 magnetic insulators of 3d metals, HSE06 missed the measured gap, mostly an edge of absorption, by 0.7 eV on average, and was usually too wide."}, "notes": ["The remaining notes are on the crystal's structure and ground state.", "Without a U, r²SCAN+rVV10 can turn an insulating oxide or halide with moments into a metal.", "r²SCAN+rVV10 can give a metal moments that are too large, or that the real one lacks, and can choose the wrong order."], "caution": "The crystal's structure or ground state is in some doubt; see the notes after the results.", "values": {"band_gap_eV": 0.92, "gap_type": null, "least_direct_gap_eV": null, "sizes_of_the_largest_moments_within_atomic_spheres_μB": {"Cu": 0.58}}, "structure": {"cell": {"a": 7.61, "c": 9.35}, "sites": [["Cs", "1a", 0, 0, 0], ["Cs", "2d", "1/3", "2/3", 0.3338], ["Cu", "1b", 0, 0, 0.5], ["Cd", "2d", "1/3", "2/3", 0.8234], ["Br", "3e", 0.5, 0, 0], ["Br", "6i", 0.1607, 0.8393, 0.6587]], "relaxed_in": "r²SCAN+rVV10", "starting_structure": "a calculated one from the Alexandria database"}, "ground_state": {"method": "r²SCAN+rVV10", "program": "dft", "energy_above_hull_meV_per_atom": 36, "band_gap_eV": 0.0, "magnetic_order": "antiferromagnetic", "kind_of_order_is_decided_in_this_method": false}, "notes_on_the_results": {"notes": ["The band edges were sought over the whole zone, but the least direct gap wasn't.", "HSE06's state is the lowest that the DFT code found in a search among other orbitals, spin states and valences, in the ground state's cell and magnetic order.", "It lies 13 meV per atom below the state that HSE06 reaches without a search, which has no gap.", "Its orbitals appear to be complex ones, which carry currents even without spin–orbit coupling, since the DFT code gave up the symmetry between k and −k for them.", "Exact exchange can favour those in a structure that is held symmetric, whereas a distortion might favour real orbitals, with another gap.", "The search can miss a lower state, and doesn't try orders of the charges or orbitals that need a larger cell.", "The gap is from a k-mesh of 9 points, and is 1% wider on one of 32.", "The structure was relaxed as a metal's, since r²SCAN+rVV10 leaves it no gap.", "The remaining notes are on the crystal's structure and ground state.", "The magnetic order is undecided, since the lowest states are too close to rank with confidence.", "The Cu ions lie on a symmetry axis and, by a rough count from the net moment, may have their d level partly filled. Uniform strains that split it led to no clearly lower state, but no run started from a Jahn–Teller distortion that alternates from ion to ion. So r²SCAN+rVV10 could have missed a gap that needs such a distortion, or an order of the orbitals or charges.", "The ground state's Fermi level lies about 0.2 eV below a gap of about 0.9 eV, with 2 holes between them for every 30 atoms."]}, "run_times": {"this_property": ["HSE06 single point (30 atoms, 9 k-points, spin-polarised): 73 s on 16 vCPUs (Intel Xeon).", "HSE06 search for a lower state of the electrons (30 atoms, 9 k-points, spin-polarised): 25 min on 16 vCPUs (Intel Xeon).", "HSE06 single point with a search for the band edges (30 atoms, 9 k-points, spin-polarised): 10 min on 16 vCPUs (Intel Xeon).", "HSE06 single point with a search for the band edges, on a denser k-mesh (30 atoms, 32 k-points, spin-polarised): 22 min on 16 vCPUs (Intel Xeon).", "Together these used 16 vCPU-hours."]}}